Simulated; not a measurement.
{"formula": "HfTiPd6", "space_group": "P4/mmm", "property": "relaxed structure and formation energy", "method": {"name": "r²SCAN", "program": "dft", "known_error": "On alloys and other crystals with few anions or none in our tests, it missed measured formation enthalpies by 0.05 eV per atom and volumes by 1.5% on average. Its competing phases and elements may have used any of our builds. Put on one zero, their energies agreed within 0.13 meV per atom in nine of ten, but about one magnetic run in fifty ended in another state."}, "notes": ["A learned potential took the relaxation's first steps, and DFT finished it. No distortion of lower symmetry was looked for, except any that an order of spins or orbitals brings, so the crystal may be unstable against one.", "The values with spin–orbit coupling rest on a further run, with no atom moved and the spins started along c. All the others leave it out.", "The hull is built from a list of measured and predicted phases of these elements, in the same method. Most of those were relaxed by a learned potential and then loosely by DFT, which in a few left the potential's cell as it was.", "In our tests the cohesive energies of 22 transition metals missed by 0.4 eV per atom on average, and a compound carries its elements' errors in proportion.", "The states at the Fermi level are averaged over about 0.1 eV.", "A label such as Pd1 counts that element's sites, in the structure's order.", "The formation energy is relative to hcp Hf, ω-Ti (lower in r²SCAN than its usual form) and fcc Pd (ferromagnetic in r²SCAN, unlike the real metal; the moments lower that metal by about 10 meV per Pd atom).", "Our list of phases has no other structure of this formula, so none was compared."], "caution": "Some of these results are doubtful; see the notes after them.", "structure": {"cell": {"a": 3.939, "c": 7.874}, "sites": [["Hf", "1a", 0, 0, 0], ["Ti", "1b", 0, 0, 0.5], ["Pd", "1c", 0.5, 0.5, 0], ["Pd", "1d", 0.5, 0.5, 0.5], ["Pd", "4i", 0, 0.5, 0.2551]], "relaxed_in": "r²SCAN", "before_relaxation": {"source": "a calculated one from the Alexandria database", "space_group": "P4/mmm", "cell": {"a": 3.972, "c": 7.934}, "sites": [["Hf", "1a", 0, 0, 0], ["Ti", "1b", 0, 0, 0.5], ["Pd", "1c", 0.5, 0.5, 0], ["Pd", "1d", 0.5, 0.5, 0.5], ["Pd", "4i", 0, 0.5, 0.2551]]}}, "values": {"formation_energy_eV_per_atom": -0.757, "energy_above_hull_meV_per_atom": 12, "cohesive_energy_eV_per_atom": 5.21, "band_gap_eV": 0.0, "states_at_fermi_level_per_eV_per_atom": 0.19, "unenhanced_sommerfeld_coefficient_mJ_per_K2_per_mol_of_atoms": 0.44, "density_g_per_cm3": 11.76, "volume_Å3_per_atom": 15.27, "magnetic_order": "antiferromagnetic", "kind_of_order_is_decided_in_this_method": false, "net_moment_μB_per_formula_unit": 0.0, "formation_energy_with_spin_orbit_eV_per_atom": -0.756, "band_gap_with_spin_orbit_eV": 0.0, "states_at_fermi_level_with_spin_orbit_per_eV_per_atom": 0.19, "dimensions_of_bonding": 3, "is_polar": false, "nearest_neighbours_Å": {"Pd–Pd": 2.76, "Ti–Pd": 2.76, "Hf–Pd": 2.79}, "neighbours": {"Hf": "12 Pd (4 at 2.79 and 8 at 2.81 Å) [cuboctahedron]", "Ti": "12 Pd (8 at 2.76 and 4 at 2.79 Å) [cuboctahedron]", "Pd1": "4 Hf at 2.79 Å and 8 Pd at 2.81 Å [cuboctahedron]", "Pd2": "8 Pd at 2.76 Å and 4 Ti at 2.79 Å [cuboctahedron]", "Pd3": "2 Ti at 2.76 Å, 8 Pd (2 at 2.76, 4 at 2.79 and 2 at 2.81 Å) and 2 Hf at 2.81 Å [cuboctahedron]"}, "shortest_distances_of_other_pairs_Å": {"Hf–Ti": 3.94, "Hf–Hf": 3.94, "Ti–Ti": 3.94}, "lowest_mixture_of_other_formulas": [{"formula": "HfPd3", "space_group": "P6_3/mmc", "share_of_atoms": 0.5, "formation_energy_eV_per_atom": -0.881, "structure_is_from": "the Materials Project"}, {"formula": "TiPd3", "space_group": "P6_3/mmc", "share_of_atoms": 0.5, "formation_energy_eV_per_atom": -0.658, "structure_is_from": "the Materials Project"}], "energy_above_that_mixture_meV_per_atom": 12}, "notes_on_the_results": {"notes": ["The magnetic order is undecided, since the lowest states are too close to rank with confidence. DFT often gives a metal weak moments that the real one lacks, so this one's may not be real.", "It has no gap, as the valence and conduction bands overlap, by at least 0.52 eV.", "With spin–orbit coupling it has no gap, as the valence and conduction bands overlap by at least 0.52 eV. Without it there is none, as they overlap by at least 0.52 eV. The two overlaps come from different k-points, so a change in them needn't all be the coupling's."]}, "run_times": {"relaxation_and_ground_state": ["The learned potential PET-MAD, first guess at the structure, which DFT may not use (8 atoms): 10 s on 4 vCPUs (Intel Xeon).", "r²SCAN single point, 11 runs: from 6 s (8 atoms, 64 k-points, spin-polarised) to 39 s (16 atoms, 196 k-points, spin-polarised, light settings) on 4 vCPUs (AMD EPYC), summing to 3.9 min.", "r²SCAN single point, 3 runs (16 atoms, spin-polarised): from 18 s (150 k-points, light settings) to 24 s (400 k-points) on 16 vCPUs (AMD EPYC), summing to 64 s.", "r²SCAN relaxation (8 atoms, 294 k-points, spin-polarised, 4 steps): 11 s on 16 vCPUs (AMD EPYC).", "r²SCAN single point with band energies, 4 runs (16 atoms, 400 k-points, spin-polarised): from 29 s (bands at 15 k-points) to 88 s (bands at 279 k-points) on 16 vCPUs (AMD EPYC), summing to 3.4 min.", "r²SCAN single point with density of states (16 atoms, 72 k-points, 576-point k-mesh for the density of states, spin-polarised): 20 s on 16 vCPUs (AMD EPYC).", "r²SCAN+SOC single point with density of states (16 atoms, 72 k-points, 576-point k-mesh for the density of states): 54 s on 16 vCPUs (AMD EPYC).", "r²SCAN+SOC single point with band energies (16 atoms, 72 k-points, bands at 10 k-points): 30 s on 16 vCPUs (AMD EPYC).", "Together these used 2.0 vCPU-hours."]}}